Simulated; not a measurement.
{"formula": "Rb4(O2)2Cl", "space_group": "P2/m", "property": "effective masses", "method": {"name": "r²SCAN+rVV10 without spin–orbit coupling or phonons, as the bare bands' conductivity masses, averaged over each edge's carriers at 300 K", "program": "The DFT code and BoltzTraP2 26.3.1"}, "notes": ["A carrier's mass is the harmonic mean over directions.", "The distance to the next band is the least at one k-point, among the states within 0.1 eV of the edge.", "The moments are held in their order, which a real crystal may have lost at 300 K. Another order, even of nearly the same energy, can halve or double a heavy mass.", "Values are capped at 50 mₑ. A heavier mass is only rough, and the interpolation's noise can make it far too light.", "The remaining notes are on the crystal's structure and ground state.", "Where the moments lie on non-metals, the gap in r²SCAN+rVV10 can be far narrower than a hybrid functional's.", "r²SCAN+rVV10 can choose the wrong magnetic order, or give one to a crystal that really has none."], "caution": "Some of these results are doubtful; see the notes after them.", "values": {"electron_mass_mₑ": "over 50", "electron_masses_by_direction_mₑ": {"along b": "over 50", "at 3° from the normal to the bc plane": "over 50", "at 3° from c": "over 50"}, "electron_density_of_states_mass_mₑ": 25, "effective_density_of_conduction_states_at_300_K_per_cm3": 3.1e+21, "distance_to_the_next_conduction_band_of_its_spin_eV": 0.85, "hole_mass_mₑ": 12, "hole_masses_by_direction_mₑ": {"along b": 5.3, "along a": 18, "normal to the ab plane": "over 50"}, "hole_density_of_states_mass_mₑ": 9.6, "effective_density_of_valence_states_at_300_K_per_cm3": 7.4e+20, "distance_to_the_next_valence_band_of_its_spin_eV": 0.01}, "structure": {"cell": {"a": 7.34, "b": 4.188, "c": 8.034, "beta": 105.58}, "sites": [["Rb", "2m", 0.1845, 0, 0.6909], ["Rb", "2n", 0.2668, 0.5, 0.222], ["Cl", "1a", 0, 0, 0], ["O", "2n", 0.0693, 0.5, 0.4475], ["O", "2n", 0.425, 0.5, 0.9311]], "relaxed_in": "r²SCAN+rVV10", "starting_structure": "a calculated one from the Alexandria database"}, "ground_state": {"method": "r²SCAN+rVV10", "program": "dft", "energy_above_hull_meV_per_atom": 92, "magnetic_order": "antiferromagnetic", "kind_of_order_is_decided_in_this_method": false}, "notes_on_the_results": {"notes": ["Electrons: 180 mₑ along b, 400 at 3° from the normal to the bc plane and 1200 at 3° from c, with a harmonic mean of 330. Their density-of-states mass, with all bands and valleys, is 24.7 mₑ. At the edge's own wavevector, the next band of its spin lies 1.52 eV higher. Among the states within 0.1 eV of the edge, that vertical distance falls to about 0.85 eV.", "Holes: 5.35 mₑ along b, 17.9 along a and 180 normal to the ab plane, with a harmonic mean of 12.1. Their density-of-states mass, with all bands and valleys, is 9.55 mₑ. At the edge's own wavevector, the next band of its spin lies 0.08 eV lower. Among the states within 0.1 eV of the edge, that vertical distance falls to about 0.01 eV.", "The gap of these bands, 0.27 eV, is well under HSE06's, 1.78, so their edges may be other states than the real ones, or have other shapes.", "The magnetic cell is twice as large as the crystal's primitive cell. That folds the bands, so the next band can be the same one, brought from another wavevector.", "The remaining notes are on the crystal's structure and ground state.", "The magnetic order is undecided, since the lowest states are too close to rank with confidence.", "The gap depends on the order: in r²SCAN+rVV10 and on the same k-points, another state, with a net moment of 1.0 μB per formula unit, has a gap that is 0.09 eV narrower."], "on_the_method": {"known_error": "We have no test on magnets or on bands as narrow as its electrons' and holes', whose masses depend strongly on the functional, and whose real carriers often hop as small polarons."}}, "run_times": {"this_property": ["r²SCAN+rVV10 single point with band energies, 4 runs (18 atoms, 84 k-points, spin-polarised): from 24 s (bands at 37 k-points) to 70 s (bands at 320 k-points) on 16 vCPUs (Intel Xeon), summing to 3.7 min.", "BoltzTraP2, band interpolation and Boltzmann transport (18 atoms, 10 bands, 181 irreducible k-points): 4 s on 4 vCPUs (Intel Xeon).", "Together these used 59 vCPU-minutes."]}}